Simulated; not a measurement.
{"formula": "BeGeN2", "space_group": "I-42d", "property": "point defect", "of": {"defect": "Sb on Ge's site"}, "method": {"name": "r²SCAN supercell at one k-point, searched from several starting structures in PBEsol, relaxed in VASP, given its energies by single points in our DFT code, corrected for its size, and set against HSE06's band edges", "program": "VASP 6.6.1 for the supercells' structures, with our DFT code for their energies, our DFT code for the band edges and the permittivity, and pydefect 0.10.1 for the correction", "known_error": "Twenty donors' levels were 0.15 eV from measured ones on average, but the seven deeper than 0.1 eV were 0.4 off and the worst 1.4; formation energies were 0.5 eV off for Schottky and Frenkel pairs, nearly all in halides, and a like calculation of neutral oxygen vacancies was 0.8 eV off. All those tests but the oxygen vacancies' had VASP's energies for the supercells, and not our DFT code's. The cells weren't relaxed again in our DFT code, which would usually change the energies only slightly."}, "notes": ["Charges from +1 to −1 were calculated, in a supercell of 96 atoms whose images lie 9.8 Å apart. There, at one mean-value k-point, away from Γ, VASP relaxed ten defect structures with PBEsol, and then, with r²SCAN, the best at each charge that the defect held. A relaxation stops, often at its first step in the second functional, once it is predicted to gain under 4 meV more in the first or 8 meV in the second, and that gain is counted. One that runs out of steps may have up to 50 meV left. The size correction (after Kumagai and Oba) uses a static permittivity of 8.9 to 9.5 by axis.", "The remaining notes are on the crystal's structure and ground state.", "The gap in r²SCAN is typically 20 to 30% too narrow, by our tests."], "caution": "Some of these results are doubtful; see the notes after them.", "values": {"host_band_gap_eV": 4.46, "stable_charges": [1, 0], "further_charges_may_be_stable": true, "transition_levels": [{"charges": "+1/0", "above_valence_band_eV": null, "below_conduction_band_eV": null}], "formation_energy_with_fermi_level_at_valence_band_top_eV": {"+1": 0.6, "0": null, "-1": 8.43}, "formation_energy_with_fermi_level_in_mid_gap_eV": 2.83, "growth_for_these_energies": {"chemical_potentials_from_elements_at_0_K_eV": {"Sb": 0.0, "Ge": 0.0}, "in_equilibrium_with": ["elemental Ge", "elemental Sb", "solid Be₃N₂ from the Materials Project"]}, "unpaired_electrons": {"+1": 0, "0": 1}}, "structure": {"cell": {"a": 4.177, "c": 8.429}, "sites": [["Be", "4a", 0, 0, 0], ["Ge", "4b", 0, 0, 0.5], ["N", "8d", 0.2321, 0.25, 0.125]], "relaxed_in": "r²SCAN", "starting_structure": "a calculated one from the Alexandria database"}, "ground_state": {"method": "r²SCAN", "program": "our DFT code", "energy_above_hull_meV_per_atom": 0, "magnetic_order": "none"}, "notes_on_the_results": {"notes": ["Aligned by the mean electrostatic potential, HSE06's valence-band top lies 0.60 eV below r²SCAN's, and its conduction-band bottom 0.07 eV above r²SCAN's, whose gap is 3.79 eV with the supercell's settings. Unless it is said below, a deep level stays put while those edges move, so its depth changes by that edge's shift.", "The formation energies and levels are from single points in our DFT code with r²SCAN, at the same k-point, on the structures that VASP relaxed: the perfect cell's and the defect's at charges of +1, 0 and −1, and also as the trapped electron distorts it. The elements' energies are our DFT code's too, as the chemical potentials are. The structures, the spins, the orbitals that decide which states count and the relaxation that follows a capture are VASP's. So are r²SCAN's own gap and band edges above.", "It isn't known whether the defect can turn negative.", "At a charge of +1, it has 4 N at 1.97 Å, where Ge had 4 N at 1.86 Å. At a charge of 0 the defect has the localised electron. 25% of its orbital is on one Sb, with 53% in all on three N nearby. The Sb's 4 bonds to N, of 1.97 Å, lengthen by between 0.06 and 0.10 Å. Another bond of 3.03 Å, between one Ge and one Sb, shortens by 0.20 Å.", "By these energies the crystal can't form from N₂ at 1000 K and 1 bar (−1.03 eV for N), so the growth that needs the least of that gas is taken, whether or not it is the best.", "The following capture's numbers are only for information, and aren't settled, since the energy of one of its two charges isn't. At a charge of 0 the defect can capture a hole from the valence-band top, which frees 3.34 eV. The atoms then move, by 2.3 amu^½ Å in mass-weighted distance, and give 1.05 eV to phonons, so the emission peaks at 2.29 eV. Of that relaxation, 0.19 eV is the correction for the cell's size, mostly for the ions' polarisation beyond it. The motion and its forces are only those within the cell. By the forces that set off that motion, the phonons' mean energy is 74 meV, and so the Huang–Rhys factor is 14. That makes the band 0.66 eV wide at half its height in the cold, and 0.69 eV at 300 K. The two states' parabolas cross 1.3 eV up, which is the classical barrier to capture without light. Any error in HSE06's gap passes into these energies.", "At a charge of 0 the electron is loosely trapped. In our tests such ones came out up to 1.1 eV deeper than in HSE06, so that charge's energy and levels aren't settled.", "These numbers aren't settled, and are only for information. With the Fermi level at the valence-band top, the formation energy came out at 3.94 eV at a charge of 0. A localised carrier's energy is from an orbital of the distorted cell without it, and moves with its band edge from r²SCAN to HSE06. Counted from the valence-band top, the runs put the level (+1/0) at 3.34 eV.", "Only the nearest neighbours are listed, so longer bonds may be left out. HSE06 often makes so wide a gap too narrow, by a few tenths of an eV or, in the widest, by over 2 eV, so levels may lie further from one edge or both than is given, and one just inside the true gap may be missed. The edges' error also passes into the formation energies of charged states, and of those with a shallow or localised carrier.", "Another form of this crystal is 3 meV per atom lower, so this one may be unstable to a distortion that this supercell can't hold."]}, "run_times": {"this_property": ["Our DFT code, r²SCAN single point (8 atoms, 128 k-points): 6 s on 4 vCPUs (AMD EPYC).", "Our DFT code, HSE06 single point with band energies (8 atoms, 75 k-points, bands at 1 k-point): 10 s on 16 vCPUs (AMD EPYC).", "Our DFT code, r²SCAN single point with band energies (8 atoms, 245 k-points, bands at 4 k-points): 4 s on 4 vCPUs (AMD EPYC).", "Our DFT code, r²SCAN DFPT Γ-point phonons, permittivity and Born charges with their ground state (8 atoms, 128 k-points, further k-points of its own for the field's response): 21 s on 4 vCPUs (AMD EPYC).", "pydefect, finite-size charge corrections, 17 runs: 2 to 5 s each on 4 vCPUs (AMD EPYC), summing to 46 s.", "Our DFT code, r²SCAN single point, 5 runs (96 atoms, 1 k-point): from 21 s (charged cell) to 56 s (spin-polarised) on 4 vCPUs (Intel Xeon), summing to 2.6 min.", "Our DFT code, r²SCAN single point with band energies (8 atoms, 245 k-points, bands at 22 k-points): 7 s on 4 vCPUs (Intel Xeon).", "Its runs, timed or not, include those on the perfect crystal, and any on an element, but not those behind its hull of competing phases."]}}